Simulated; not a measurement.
{"formula": "Li2(OH)At", "space_group": "Pnma", "property": "refractive index and optical absorption", "method": {"name": "r²SCAN by independent particles, moved to HSE06's gap, without excitons, local fields, phonons or spin–orbit coupling", "program": "dft", "known_error": "In our tests on 54 crystals with direct gaps over 1.2 eV, it missed the refractive index measured below the gap by 3% on average, while Abbe numbers were about a quarter too high, and absorption near the edge was often only half the measured."}, "notes": ["If p, d or f levels of At form a band edge, spin–orbit coupling mixes them, which can shrink the spread between polarisations.", "The onsets share the error of HSE06's gap. We have no test against measurement on compounds of Po or At, and in our tests on 56 of Tl, Pb or Bi, HSE06 without spin–orbit coupling missed the measured gap by 0.5 eV on average, and was usually too wide.", "The remaining notes are on the crystal's structure and ground state.", "Nearly all the compounds of At from which the hull is built are copies of like elements' compounds, so a missing competing phase is likelier than usual.", "Spin–orbit coupling, left out unless a result names it, is strong in At. In our r²SCAN tests it raised four astatides' formation energies by 0.2 eV per At atom, lowered KAtF₄'s by as much, and narrowed the astatides' gaps by up to 0.9 eV.", "The gap in r²SCAN is typically 20 to 30% too narrow, by our tests.", "With spin–orbit coupling a gap in r²SCAN is usually too narrow, so it needn't be nearer the real one than the gap without."], "caution": "Some of these results are doubtful; see the notes after them.", "structure": {"cell": {"a": 10.522, "b": 5.583, "c": 6.885}, "sites": [["Li", "8d", 0.1077, 0.0008, 0.0586], ["O", "4c", 0.4809, 0.25, 0.4223], ["H", "4c", 0.4511, 0.25, 0.2892], ["At", "4c", 0.3315, 0.25, 0.92]], "relaxed_in": "r²SCAN", "starting_structure": "a guess, made by putting other elements into another crystal's structure, with its cell estimated from like compounds, by learned potentials and a fit to DFT's volumes"}, "values": {"refractive_index_at_long_wavelengths": 1.77, "electronic_permittivity": 3.13, "refractive_index_at_589_nm": 1.82, "refractive_index_at_589_nm_by_polarisation": {"along a": 1.8, "along b": 1.79, "along c": 1.85}, "birefringence_at_long_wavelengths": 0.058, "birefringence_at_589_nm": 0.061, "abbe_number": 23, "onset_of_direct_absorption_at_1_per_μm_eV": 4.39, "onset_above_band_gap_eV": 0.06, "onset_of_direct_absorption_at_10_per_μm_eV": 5.06, "direct_absorption_at_589_nm_per_μm": 0, "efficiency_of_an_ideal_solar_cell_0.5_μm_thick_by_direct_absorption_percent": 0.0}, "ground_state": {"method": "r²SCAN", "program": "dft", "energy_above_hull_meV_per_atom": 0, "magnetic_order": "none"}, "notes_on_the_results": {"notes": ["Every transition is moved up by 0.38 eV, which makes the least direct gap 4.34 eV, as in HSE06. That is also its band gap, to within 0.02 eV.", "The transition across r²SCAN's least direct gap, at Γ, is allowed: its Kane energy 2|p|²/m is 2.95 eV, as a mean over polarisations (0.00 along a, 8.9 along b and 0.00 along c). Another strong transition lies only 0.08 eV higher, and isn't counted.", "Some polarisation reaches 1 per μm at 4.35 eV, and at 4.45 eV all of them do, a spread of 0.10 eV. By axis, it is first reached at 4.45 eV along a, 4.35 eV along b and 4.41 eV along c.", "Up to 11 eV, the mean ε₂, smoothed by 0.1 eV, has a peak of 5.5 at 7.9 eV.", "Spin–orbit coupling, which is left out, narrows the least direct gap by 0.84 eV, and may move the onsets by as much."]}, "run_times": {"this_property": ["HSE06 single point with band energies (20 atoms, 18 k-points, bands at 6 k-points): 15 s on 16 vCPUs (AMD EPYC).", "r²SCAN single point with independent-particle optics, 2 runs (20 atoms, 48 k-points): 13 s (1 k-point for the optics, 41 empty bands) and 4.0 min (78 empty bands, k·p interpolation between the k-points) on 4 vCPUs (AMD EPYC).", "Together these used 21 vCPU-minutes."]}}